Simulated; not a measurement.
{"material": "amorphous Zn₆₉In₂₀Ga₆Si₅ oxide", "nominal_atomic_percent": {"Ga": 2.75, "In": 9.17, "O": 54.13, "Si": 2.29, "Zn": 31.65}, "how_its_cells_were_made": "The learned potential PET-MAD-S 1.6 cooled 6 melts of about 100 atoms (starting temperature 2800 to 3300 K) at 61 to 190 K/ps, with its pressure corrected to DFT's, to 45% of their starting temperature, and then to 300 K in a few ps. VASP, in r²SCAN+rVV10 without spin, then relaxed each glass's atoms and volume at 0 K. Springs kept the hot anions from pairing. So fast a quench leaves more disorder than a real glass has, and the composition may really crystallise or unmix.", "cells": 6, "density": {"method": "The volume that VASP's r²SCAN+rVV10 gave after the learned potential's quench.", "known_error": "It was 4% from the measured density (root mean square) in 45 oxide glasses and dense films.", "g_per_cm3": 5.65}, "thermal_conductivity": {"method": "Calculated by the harmonic theory of Allen and Feldman, in r²SCAN+rVV10 without spin, by our plane-wave PAW DFT code. That relaxed each cell's atoms again at its volume, to 0.003 eV/Å, and found its force constants by perturbation theory, at 500 eV and Γ. They were interpolated to 4×4×4 wavevectors, with the long-ranged forces of the Born charges. A mode's diffusivity sums its couplings to the others by the heat flux, and we gave that sum's delta function a Gaussian's standard deviation of 0.91 to 0.98 meV, which is four spacings of the lower half of the modes. The modes have Bose–Einstein statistics, and the structure is frozen at every temperature. Anharmonicity, the long free paths of sound waves, any electrons' heat and a film's interfaces are left out.", "known_error": "It usually reads low, and it failed its check on films. For about 55 bulk oxide glasses at room temperature, it gave a median 0.8 of the measured value, and 0.65 to 1.1 for eight in ten. About a quarter of those were measured as diffusivities, which we multiplied by our own heat capacities. For 19 oxide and nitride films the median was 0.8 too, but that range was 0.5 to 1.6, and it predicted the changes between one laboratory's films no better than assuming none. In–Zn and In–Ga–Zn oxides read 0.45 to 0.75, and no oxide of Hf or Zr could be checked. Other temperatures are nearly unchecked, and the cold values can be much lower still, as Si₃N₄'s was at 100 K.", "numerical_tests": "In tests on three to fourteen oxide cells each, other k-points, a higher cutoff or HSE06 moved the value at 300 K by under 2%. Twice the atoms moved Al₂O₃'s by 2%, and SiO₂'s by −1 ± 8%. VASP's force constants, with our own sum, agreed within 3% in two cells.", "at_300_k_w_per_m_k": 0.738, "its_standard_error_over_the_cells": 0.01, "by_cell_at_300_k_w_per_m_k": {"1": 0.722, "2": 0.803, "3": 0.75, "4": 0.725, "5": 0.728, "6": 0.699}, "thermal_diffusivity_at_300_k_mm2_per_s": 0.282, "by_temperature_w_per_m_k": {"100 K": 0.453, "150 K": 0.572, "200 K": 0.65, "250 K": 0.702, "300 K": 0.738, "400 K": 0.78, "500 K": 0.803, "600 K": 0.816}}, "minimum_thermal_conductivity": {"method": "Cahill and Pohl's formula, for comparison, with the speeds of sound from Voigt's averages of VASP's r²SCAN+rVV10 elastic constants. For those a learned potential proposed how the ions follow a strain.", "known_error": "For about 75 oxides and nitrides, the value at 300 K was a median 1.0 times the measured one, and 0.7 to 1.6 for eight in ten. Such cells' Young's moduli average about a fifth under the measured ones, so the speeds are probably a tenth low.", "longitudinal_and_transverse_speeds_km_per_s": [5.14, 2.46], "at_300_k_w_per_m_k": 0.92, "at_high_temperature_w_per_m_k": 1.0}, "thermodynamics": {"method": "Our harmonic sums over the same r²SCAN+rVV10 modes of our DFT code, at constant volume.", "known_error": "They weren't checked against measurements. They leave out anharmonicity, expansion, the glass transition and the configurational entropy.", "heat_capacity_j_per_g_k": {"100 K": 0.219, "150 K": 0.309, "200 K": 0.377, "250 K": 0.426, "300 K": 0.462, "400 K": 0.507, "500 K": 0.532, "600 K": 0.547}, "vibrational_entropy_at_300_k_j_per_k_and_mole_of_atoms": 22.8, "zero_point_energy_mev_per_atom": 61.5}, "vibrations": {"method": "Our sums over the same harmonic r²SCAN+rVV10 modes and Allen–Feldman diffusivities of our DFT code, with the cells pooled. A participation ratio is 1 where all atoms share a mode's energy equally.", "known_error": "They weren't checked against measurements. In four cells of various glasses, VASP's wavenumbers agreed within about 5 cm⁻¹ (root mean square). So small a cell describes the lowest band poorly, and overstates a localised mode's participation ratio.", "columns": ["per cent of the modes", "their mean diffusivity in mm²/s", "per cent of the conductivity at 300 K", "their mean participation ratio at Γ", "per cent of the infrared intensity at Γ, by the Born charges of every cell"], "by_wavenumber_per_cm": {"0 to 100": [12.9, 0.474, 27.3, 0.3, 1.4], "100 to 200": [23.5, 0.369, 37.4, 0.37, 5.1], "200 to 300": [15.0, 0.216, 13.1, 0.35, 10.4], "300 to 400": [11.3, 0.153, 6.2, 0.21, 24.7], "400 to 500": [12.7, 0.205, 8.1, 0.24, 28.6], "500 to 600": [13.1, 0.184, 6.3, 0.21, 13.8], "600 to 700": [7.3, 0.094, 1.5, 0.11, 5.3], "700 to 800": [1.3, 0.024, 0.1, 0.03, 1.6], "800 to 900": [1.3, 0.013, 0.0, 0.03, 3.5], "900 to 1000": [1.2, 0.044, 0.1, 0.04, 4.2], "1000 to 1100": [0.3, 0.04, 0.0, 0.03, 1.3]}}, "dielectric_response": {"method": "Perturbation theory in r²SCAN+rVV10 by our DFT code, on a shifted 2×2×2 mesh, with the ions' part from the harmonic modes at Γ. One soft mode can dominate that part in a cell, so these are medians over every cell.", "known_error": "These weren't themselves checked against measurements. In 356 oxide cells both constants were a median 2% above those of a method in VASP, whose static constant erred by about 25% against measured oxides. That one was 1.6 to 1.8 times too high for five of nine films with much La or Zr, and only 0.4 to 0.6 of the four highest measured constants, those of Nb₂O₅, SrTa₂O₆, LaLuO₃ and a bismuth borate.", "electronic_dielectric_constant": 4.1, "static_dielectric_constant": 12.7, "mean_born_charges_e": {"Ga": 2.79, "In": 3.14, "O": -2.03, "Si": 3.22, "Zn": 2.09}}, "notes_on_the_results": {"remarks": ["1 of the 6 melts showed Bragg peaks at first, and ended amorphous only when cooled again, faster."]}, "run_times": ["r²SCAN+rVV10 relaxation, perturbation theory with a field and Allen–Feldman sums in our DFT code, 6 runs (98 to 105 atoms): 592 to 761 s each on 16 vCPUs (AMD EPYC)."]}